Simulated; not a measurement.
{"formula": "Tc3Se4Cl", "space_group": "P-1", "property": "electric field gradients and quadrupole couplings", "method": {"name": "r²SCAN+rVV10", "program": "dft", "known_error": "In our tests on 74 crystals, 83 quadrupole couplings of various elements lay typically 10% from the measured ones, and within 25% four times in five, though small ones can be far off."}, "notes": ["The gradients are for atoms at rest. Vzz is the tensor's principal value of largest size. A coupling is the size of eQVzz/h, for the isotope's tabulated quadrupole moment Q (Stone, IAEA, INDC(NDS)-0833, 2021). A site's number counts its element's sites in the structure's order."], "caution": "Some of these results are doubtful; see the notes after them.", "values": {"sites": {"Tc1": {"Vzz_1e21_V_per_m2": -6.09, "asymmetry": 0.43, "isotope": "99Tc", "quadrupole_coupling_size_MHz": 19.0, "highest_NQR_line_MHz": 3.12}, "Tc2": {"Vzz_1e21_V_per_m2": -3.34, "asymmetry": 0.1, "isotope": "99Tc", "quadrupole_coupling_size_MHz": 10.4, "highest_NQR_line_MHz": 1.73}, "Tc3": {"Vzz_1e21_V_per_m2": 3.03, "asymmetry": 0.62, "isotope": "99Tc", "quadrupole_coupling_size_MHz": 9.46, "highest_NQR_line_MHz": 1.53}, "Se1": {"Vzz_1e21_V_per_m2": -3.2, "asymmetry": 0.73}, "Se2": {"Vzz_1e21_V_per_m2": 2.65, "asymmetry": 0.95}, "Se3": {"Vzz_1e21_V_per_m2": -8.01, "asymmetry": 0.67}, "Se4": {"Vzz_1e21_V_per_m2": -9.24, "asymmetry": 0.59}, "Cl": {"Vzz_1e21_V_per_m2": 17.9, "asymmetry": 0.03, "Vzz_axis": "towards a neighbouring Tc", "isotope": "35Cl", "quadrupole_coupling_size_MHz": 35.5, "highest_NQR_line_MHz": 17.7}}}, "structure": {"cell": {"a": 6.595, "b": 6.636, "c": 8.755, "alpha": 76.71, "beta": 69.88, "gamma": 86.34}, "sites": [["Tc", "2i", 0.1074, 0.247, 0.4631], ["Tc", "2i", 0.1596, 0.6285, 0.2812], ["Tc", "2i", 0.2237, 0.5382, 0.5701], ["Se", "2i", 0.0444, 0.3394, 0.1893], ["Se", "2i", 0.1678, 0.1747, 0.7368], ["Se", "2i", 0.2814, 0.8987, 0.3928], ["Se", "2i", 0.4747, 0.4104, 0.3124], ["Cl", "2i", 0.3594, 0.7915, 0.0047]], "relaxed_in": "r²SCAN+rVV10", "starting_structure": "a guess, made by putting other elements into another crystal's structure, and relaxing or resizing it with learned potentials"}, "ground_state": {"method": "r²SCAN+rVV10", "program": "dft", "energy_above_hull_meV_per_atom": 0, "magnetic_order": "none"}, "notes_on_the_results": {"notes": ["By Löwdin's projections, Cl's p orbital along the axis of Vzz holds 1.61 electrons, and the two across it 1.92 each on average. These counts move charge from anions to cations, so they compare only between sites with like neighbours, and to about 0.03 electron. In our tests such counts followed large changes of a gradient, but not always those of about 10%.", "Where the asymmetry is near 1, Vzz's sign and axis say little.", "The remaining notes are on the crystal's structure and ground state.", "At its size, the gap in r²SCAN+rVV10 is typically 20 to 40% too narrow, by our tests, and can be under half the real one."]}, "run_times": {"this_property": ["r²SCAN+rVV10 single point with electric field gradients (16 atoms, 120 k-points): 46 s on 16 vCPUs (Intel Xeon).", "r²SCAN+rVV10 single point (16 atoms, 120 k-points): 55 s on 16 vCPUs (Intel Xeon).", "Together these used 27 vCPU-minutes."]}}